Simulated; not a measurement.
{"series": "Al(N(CH3)2)Br* → AlBr* + N(CH3)2*, on the clean faces of conductors", "what_changes": "the face", "about": "These values are gathered from the members' own records, and the series may have further members that aren't given here. A pair of members is compared in the methods that have both. The methods disagree on it if two put it in opposite orders, each by more than any stated margin, and it's otherwise too close to tell if one is within that margin. Signs are counted likewise. A percentage is null where the mean size is within the margin. Agreement between methods doesn't show that they're right.", "quantities": [{"quantity": "the reaction's energy, in eV", "methods_and_checks": ["Plane-wave PAW DFT. rev-vdW-DF2 made the structures and vibrations, from starts that learned potentials proposed, and r²SCAN+rVV10, optB88-vdW and RPBE are single points on those structures. optB88-vdW is close kin to rev-vdW-DF2, so their agreement shows little, and RPBE has no dispersion, so it binds large fragments too weakly. A star marks what is adsorbed. Each fragment is alone in its cell on a clean face, where a film that grows is crowded and rough. Energies are electronic, with no zero-point energy unless they say so. Against 9 binding energies of H, O and small molecules on Ru, Rh and Ir, derived from measurements, the mean absolute error was 0.33 eV (29% of the mean size) in rev-vdW-DF2, 0.49 (43%) in r²SCAN+rVV10, 0.33 (29%) in optB88-vdW and 0.29 (25%) in RPBE. In rev-vdW-DF2, all of them were too strong. RPBE's error is mostly that of NH₃ and two alkanes, which it binds too weakly or not at all. In rev-vdW-DF2, 7 differences between them of over 0.2 eV (0.61 on average) were 25% off, and 100% had the right sign. So rev-vdW-DF2 missed our pass mark (0.2 eV and 25%, with differences under 50% off and 85% right in sign). Trends between faces are barely tested. No measured case had a halogen, a precursor or a large ligand, or was on Mo or a compound. In all 26 whole reactions that were checked against tabulated enthalpies (of metal halides, carbonyls and RuO₄), all four methods put the way from the gaseous precursor to the film too far uphill, by a mean 1.6 to 1.9 eV a molecule (47% to 57% of the mean size). Their spread doesn't show this error, and how it's shared among the steps is unknown."], "members": [{"member": "Al₃Sc(111)", "rev-vdW-DF2": 0.36, "r²SCAN+rVV10": 0.3, "optB88-vdW": 0.4, "RPBE": 0.29}, {"member": "Al₃Ta(110)", "note": "AlBr* moves an atom of the slab by 0.83 Å, so it doesn't simply lie on the face as that was cut.", "rev-vdW-DF2": 0.64, "r²SCAN+rVV10": 0.82, "optB88-vdW": 0.63, "RPBE": 0.63}, {"member": "Al₃Ti(110)", "rev-vdW-DF2": 0.45, "r²SCAN+rVV10": 0.47, "optB88-vdW": 0.46, "RPBE": 0.37}, {"member": "D0₂₃-ZrAl₃(110)", "rev-vdW-DF2": 0.17, "r²SCAN+rVV10": 0.1, "optB88-vdW": 0.2, "RPBE": 0.05}, {"member": "γ-TiAl(110)", "rev-vdW-DF2": 0.42, "r²SCAN+rVV10": 0.48, "optB88-vdW": 0.44, "RPBE": 0.41}], "agreement": {"margin": 0.05, "all methods but RPBE": {"on_each_member's_sign": {"agree": 5, "disagree": 0}, "on_each_pair's_order": {"agree": 8, "disagree": 0, "too_close_to_tell": 2}}, "all methods": {"on_each_member's_sign": {"agree": 4, "disagree": 0, "too_close_to_tell": 1}, "on_each_pair's_order": {"agree": 8, "disagree": 0, "too_close_to_tell": 2}}, "r²SCAN+rVV10 against rev-vdW-DF2": {"on_each_member's_sign": {"agree": 5, "disagree": 0}, "on_each_pair's_order": {"agree": 9, "disagree": 0, "too_close_to_tell": 1}, "mean_difference": 0.026, "mean_absolute_difference_as_percent_of_the_mean_size": 19.1, "mean_absolute_difference_in_changes_between_members_as_percent_of_their_mean_size": 60.2}, "optB88-vdW against rev-vdW-DF2": {"on_each_member's_sign": {"agree": 5, "disagree": 0}, "on_each_pair's_order": {"agree": 8, "disagree": 0, "too_close_to_tell": 2}, "mean_difference": 0.018, "mean_absolute_difference_as_percent_of_the_mean_size": 5.4, "mean_absolute_difference_in_changes_between_members_as_percent_of_their_mean_size": 11.7}, "RPBE against rev-vdW-DF2": {"on_each_member's_sign": {"agree": 4, "disagree": 0, "too_close_to_tell": 1}, "on_each_pair's_order": {"agree": 9, "disagree": 0, "too_close_to_tell": 1}, "mean_difference": -0.058, "mean_absolute_difference_as_percent_of_the_mean_size": 14.2, "mean_absolute_difference_in_changes_between_members_as_percent_of_their_mean_size": 28.2}}}, {"quantity": "the barrier, as the rise from the reactants to the highest of them, the top and the products, in eV", "methods_and_checks": ["Plane-wave PAW DFT. rev-vdW-DF2 made the structures and vibrations, from starts that learned potentials proposed, and r²SCAN+rVV10, optB88-vdW and RPBE are single points on those structures. optB88-vdW is close kin to rev-vdW-DF2, so their agreement shows little, and RPBE has no dispersion, so it binds large fragments too weakly. A star marks what is adsorbed. Each fragment is alone in its cell on a clean face, where a film that grows is crowded and rough. Energies are electronic, with no zero-point energy unless they say so. Against 15 barriers of small molecules on Ru, Rh, Ir and NiAl, derived from measurements (three are those of functionals that match molecular beams, one of them RPBE), the mean absolute error was 0.41 eV (46% of the mean size) in rev-vdW-DF2, 0.50 (55%) in r²SCAN+rVV10, 0.35 (39%) in optB88-vdW and 0.16 (18%) in RPBE. On average rev-vdW-DF2 put the 7 from the gas 0.56 eV (77%) too low, the 5 splittings on the surface 0.29 eV (31%) too low and the 3 recombinations 0.28 eV (22%) too high. In rev-vdW-DF2, 29 differences between them of over 0.2 eV (0.87 on average) were 58% off, and 86% had the right sign. So rev-vdW-DF2 missed our pass mark (0.2 eV and 25%, with differences under 50% off and 85% right in sign). RPBE met it. Trends between faces are barely tested. No measured case had a halogen, a precursor or a large ligand, or was on Mo or a silicide. In all 26 whole reactions that were checked against tabulated enthalpies (of metal halides, carbonyls and RuO₄), all four methods put the way from the gaseous precursor to the film too far uphill, by a mean 1.6 to 1.9 eV a molecule (47% to 57% of the mean size). Their spread doesn't show this error, and how it's shared among the steps is unknown."], "members": [{"member": "Al₃Sc(111)", "note": "In DFT a rough band between a minimum of the reactants and one of the products showed no saddle above both, so the top is the highest minimum on it.", "rev-vdW-DF2": 0.68, "r²SCAN+rVV10": 0.73, "optB88-vdW": 0.69, "RPBE": 0.55}, {"member": "Al₃Ta(110)", "note": "AlBr* moves an atom of the slab by 0.83 Å, so it doesn't simply lie on the face as that was cut.", "rev-vdW-DF2": 1.14, "r²SCAN+rVV10": 1.26, "optB88-vdW": 1.14, "RPBE": 1.08}, {"member": "Al₃Ti(110)", "rev-vdW-DF2": 0.99, "r²SCAN+rVV10": 1.06, "optB88-vdW": 0.99, "RPBE": 0.92}, {"member": "D0₂₃-ZrAl₃(110)", "rev-vdW-DF2": 0.91, "r²SCAN+rVV10": 0.99, "optB88-vdW": 0.92, "RPBE": 0.79}, {"member": "γ-TiAl(110)", "rev-vdW-DF2": 0.92, "r²SCAN+rVV10": 1.02, "optB88-vdW": 0.91, "RPBE": 0.85}], "agreement": {"margin": 0.05, "all methods but RPBE": {"on_each_member's_sign": {"agree": 5, "disagree": 0}, "on_each_pair's_order": {"agree": 8, "disagree": 0, "too_close_to_tell": 2}}, "all methods": {"on_each_member's_sign": {"agree": 5, "disagree": 0}, "on_each_pair's_order": {"agree": 8, "disagree": 0, "too_close_to_tell": 2}}, "r²SCAN+rVV10 against rev-vdW-DF2": {"on_each_member's_sign": {"agree": 5, "disagree": 0}, "on_each_pair's_order": {"agree": 8, "disagree": 0, "too_close_to_tell": 2}, "mean_difference": 0.084, "mean_absolute_difference_as_percent_of_the_mean_size": 9.1, "mean_absolute_difference_in_changes_between_members_as_percent_of_their_mean_size": 17.0}, "optB88-vdW against rev-vdW-DF2": {"on_each_member's_sign": {"agree": 5, "disagree": 0}, "on_each_pair's_order": {"agree": 9, "disagree": 0, "too_close_to_tell": 1}, "mean_difference": 0.002, "mean_absolute_difference_as_percent_of_the_mean_size": 0.6, "mean_absolute_difference_in_changes_between_members_as_percent_of_their_mean_size": 5.0}, "RPBE against rev-vdW-DF2": {"on_each_member's_sign": {"agree": 5, "disagree": 0}, "on_each_pair's_order": {"agree": 9, "disagree": 0, "too_close_to_tell": 1}, "mean_difference": -0.09, "mean_absolute_difference_as_percent_of_the_mean_size": 9.7, "mean_absolute_difference_in_changes_between_members_as_percent_of_their_mean_size": 19.0}}}]}